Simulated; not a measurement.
{"series": "TiI* + H* → Ti* + HI*, on the clean faces of conductors", "what_changes": "the face", "about": "These values are gathered from the members' own records, and the series may have further members that aren't given here. A pair of members is compared in the methods that have both. The methods disagree on it if two put it in opposite orders, each by more than any stated margin, and it's otherwise too close to tell if one is within that margin. Signs are counted likewise. A percentage is null where the mean size is within the margin. Agreement between methods doesn't show that they're right.", "quantities": [{"quantity": "the reaction's energy, in eV", "methods_and_checks": ["Plane-wave PAW DFT. rev-vdW-DF2 made the structures and vibrations, from starts that learned potentials proposed, and r²SCAN+rVV10, optB88-vdW and RPBE are single points on those structures. optB88-vdW is close kin to rev-vdW-DF2, so their agreement shows little, and RPBE has no dispersion, so it binds large fragments too weakly. A star marks what is adsorbed. Each fragment is alone in its cell on a clean face, where a film that grows is crowded and rough. Energies are electronic, with no zero-point energy unless they say so. Against 9 binding energies of H, O and small molecules on Ru, Rh and Ir, derived from measurements, the mean absolute error was 0.33 eV (29% of the mean size) in rev-vdW-DF2, 0.49 (43%) in r²SCAN+rVV10, 0.33 (29%) in optB88-vdW and 0.29 (25%) in RPBE. In rev-vdW-DF2, all of them were too strong. RPBE's error is mostly that of NH₃ and two alkanes, which it binds too weakly or not at all. In rev-vdW-DF2, 7 differences between them of over 0.2 eV (0.61 on average) were 25% off, and 100% had the right sign. So rev-vdW-DF2 missed our pass mark (0.2 eV and 25%, with differences under 50% off and 85% right in sign). Trends between faces are barely tested. No measured case had a halogen, a precursor or a large ligand, or was on Mo or a compound. In all 26 whole reactions that were checked against tabulated enthalpies (of metal halides, carbonyls and RuO₄), all four methods put the way from the gaseous precursor to the film too far uphill, by a mean 1.6 to 1.9 eV a molecule (47% to 57% of the mean size). Their spread doesn't show this error, and how it's shared among the steps is unknown."], "members": [{"member": "Al₃Ti(110)", "rev-vdW-DF2": 2.19, "r²SCAN+rVV10": 2.42, "optB88-vdW": 2.21, "RPBE": 2.17}, {"member": "TiN(100)", "rev-vdW-DF2": 2.12, "r²SCAN+rVV10": 2.76, "optB88-vdW": 2.25, "RPBE": 2.3}, {"member": "TiSi(210)", "rev-vdW-DF2": 2.17, "r²SCAN+rVV10": 2.35, "optB88-vdW": 2.19, "RPBE": 2.1}, {"member": "Ti₅Si₃(0001)", "note": "TiI* has no spin in r²SCAN+rVV10, which would make the slab a stronger magnet. Its energy includes rev-vdW-DF2's change with spin less the clean slab's, of -0.07 eV. H* has no spin in r²SCAN+rVV10, which would make the slab a stronger magnet. Its energy includes rev-vdW-DF2's change with spin less the clean slab's, of -0.03 eV. H* had the program's warning on its electronic state: changed order, unconfirmed state. Ti* has no spin in r²SCAN+rVV10, which would make the slab a stronger magnet. Its energy includes rev-vdW-DF2's change with spin less the clean slab's, of -0.09 eV. HI* has no spin in r²SCAN+rVV10, which would make the slab a stronger magnet. Its energy includes rev-vdW-DF2's change with spin less the clean slab's, of -0.01 eV. HI* had the program's warning on its electronic state: unconfirmed state.", "rev-vdW-DF2": 3.03, "r²SCAN+rVV10": 3.29, "optB88-vdW": 3.09, "RPBE": 3.09}, {"member": "γ-TiAl(110)", "note": "TiI* has a moment, but r²SCAN+rVV10 would make the whole slab a magnet. So that method ran without spin, and its energy includes rev-vdW-DF2's change with spin, of -0.04 eV. Ti* has a moment, but r²SCAN+rVV10 would make the whole slab a magnet. So that method ran without spin, and its energy includes rev-vdW-DF2's change with spin, of -0.03 eV.", "rev-vdW-DF2": 2.57, "r²SCAN+rVV10": 2.81, "optB88-vdW": 2.59, "RPBE": 2.45}]}, {"quantity": "the barrier, as the rise from the reactants to the highest of them, the top and the products, in eV"}]}